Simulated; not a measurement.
{"formula": "Hf2Ni2Pd", "space_group": "P4/mbm", "property": "electric field gradients and quadrupole couplings", "method": {"name": "r²SCAN", "program": "our DFT code", "known_error": "In our tests on 74 crystals, 83 quadrupole couplings of various elements lay typically 10% from the measured ones, and within 25% four times in five, though small ones can be far off."}, "notes": ["The gradients are for atoms at rest. Vzz is the tensor's principal value of largest size. A coupling is the size of eQVzz/h, for the isotope's tabulated quadrupole moment Q (Stone, IAEA, INDC(NDS)-0833, 2021).", "Spin–orbit coupling is left out, which can move the gradients at and beside Hf. In our tests it moved some heavy elements' by next to nothing, and Bi's in Bi₂Se₃ by over half.", "The gradient at Pd is what is left of large parts that cancel. In our repeats of gradients over 0.3 × 10²¹ V/m² that passed our other checks, our DFT code's and VASP's sizes differed by over a quarter at 3 of 36 sites of Pd and 12 of 55 of Pt.", "The gradient at Ni is less sure than the known error says. In our repeats of gradients over 0.3 × 10²¹ V/m² that passed our other checks, our DFT code's and VASP's sizes differed by over a quarter at 17 of 48 sites of Ni and 12 of 44 of Ir, against 4% of all others."], "caution": "Some of these results are doubtful; see the notes after them.", "values": {"sites": {"Hf": {"Vzz_1e21_V_per_m2": 8.29, "asymmetry": 0.88, "Vzz_axis": "at right angles to c", "isotope": "177Hf", "quadrupole_coupling_size_MHz": 675, "highest_NQR_line_MHz": 133}, "Ni": {"Vzz_1e21_V_per_m2": 8.01, "asymmetry": 0.07, "isotope": "61Ni", "quadrupole_coupling_size_MHz": 31.4, "highest_NQR_line_MHz": 15.7}, "Pd": {"Vzz_1e21_V_per_m2": 10.7, "asymmetry": 0.0, "isotope": "105Pd", "quadrupole_coupling_size_MHz": 171, "highest_NQR_line_MHz": 51.2}}}, "structure": {"cell": {"a": 6.945, "c": 3.214}, "sites": [["Hf", "4g", 0.1733, 0.6733, 0], ["Ni", "4h", 0.3746, 0.8746, 0.5], ["Pd", "2b", 0, 0, 0.5]], "relaxed_in": "r²SCAN", "starting_structure": "a calculated one from the Open Quantum Materials Database"}, "ground_state": {"method": "r²SCAN", "program": "our DFT code", "energy_above_hull_meV_per_atom": 10, "magnetic_order": "none"}, "notes_on_the_results": {"notes": ["At Ni and Pd, a coarser mesh of k-points may change the gradient by up to a quarter, or by 0.04 × 10²¹ V/m² where it is small.", "Where the asymmetry is near 1, Vzz's sign and axis say little."]}, "run_times": {"this_property": ["Our DFT code, r²SCAN single point with electric field gradients (10 atoms, 2,448 k-points): 21 s on 16 vCPUs (AMD EPYC).", "Our DFT code, r²SCAN single point with electric field gradients (10 atoms, 1,176 k-points): 45 s on 4 vCPUs (AMD EPYC).", "Together these used 8.6 vCPU-minutes."]}}